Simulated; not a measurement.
{"formula": "CoIr2", "space_group": "C2/m", "property": "relaxed structure and formation energy", "method": {"name": "r²SCAN", "program": "dft", "known_error": "On magnetic metals in our tests, it missed measured formation enthalpies by 0.08 eV per atom and volumes by 2% on average. Its competing phases and elements may have used any of our builds. Put on one zero, their energies agreed within 0.13 meV per atom in nine of ten, but about one magnetic run in fifty ended in another state."}, "notes": ["A learned potential took the relaxation's first steps, and DFT finished it. No distortion of lower symmetry was looked for, except any that an order of spins or orbitals brings, so the crystal may be unstable against one.", "The values with spin–orbit coupling rest on a further run, with no atom moved and the spins started along c. All the others leave it out.", "The hull is built from a list of measured and predicted phases of these elements, in the same method. Most of those were relaxed by a learned potential and then loosely by DFT, which in a few left the potential's cell as it was.", "In our tests the cohesive energies of 22 transition metals missed by 0.4 eV per atom on average, and a compound carries its elements' errors in proportion.", "The states at the Fermi level are averaged over about 0.1 eV.", "A label such as Ir1 counts that element's sites, in the structure's order.", "The formation energy is relative to ferromagnetic fcc Co (lower in r²SCAN than its usual form) and fcc Ir.", "r²SCAN puts the magnetic metals Cr, Fe and Co too low in energy beside many of their compounds, so one that has been made can seem unstable, most of all where that element is among its competing phases. In our tests, the formation energies of CoSb, Co₂P, Zr₂Co, HfCo₂, FeGe, FeSi and Cr₃Si lay about 0.1 to 0.2 eV per atom above measured ones, but those of Pt's alloys with Cr or Fe (CrPt₃, FePt, FePt₃ and Fe₃Pt) lay about as far below.", "r²SCAN can give a metal moments that are too large, or that the real one lacks, and can choose the wrong order."], "structure": {"cell": {"a": 9.675, "b": 2.697, "c": 6.3, "beta": 104.69}, "sites": [["Co", "4i", 0.0278, 0, 0.3089], ["Ir", "4i", 0.3089, 0, 0.3649], ["Ir", "4i", 0.3635, 0, 0.9706]], "relaxed_in": "r²SCAN", "before_relaxation": {"source": "a calculated one from the Alexandria database", "space_group": "C2/m", "cell": {"a": 9.763, "b": 2.706, "c": 6.321, "beta": 104.81}, "sites": [["Co", "4i", 0.0279, 0, 0.31], ["Ir", "4i", 0.3095, 0, 0.3661], ["Ir", "4i", 0.3642, 0, 0.9726]]}}, "values": {"formation_energy_eV_per_atom": 0.033, "energy_above_hull_meV_per_atom": 33, "cohesive_energy_eV_per_atom": 6.29, "band_gap_eV": 0.0, "states_at_fermi_level_per_eV_per_atom": 0.86, "unenhanced_sommerfeld_coefficient_mJ_per_K2_per_mol_of_atoms": 2.03, "density_g_per_cm3": 18.52, "volume_Å3_per_atom": 13.25, "magnetic_order": "antiferromagnetic", "kind_of_order_is_decided_in_this_method": true, "net_moment_μB_per_formula_unit": 0.0, "formation_energy_with_spin_orbit_eV_per_atom": 0.027, "band_gap_with_spin_orbit_eV": 0.0, "states_at_fermi_level_with_spin_orbit_per_eV_per_atom": 0.87, "dimensions_of_bonding": 3, "is_polar": false, "nearest_neighbours_Å": {"Ir–Ir": 2.57, "Co–Co": 2.6, "Co–Ir": 2.61}, "neighbours": {"Co": "3 Co (1 at 2.60 and 2 at 2.70 Å) and 9 Ir at 2.61 to 2.68 Å [anticuboctahedron]", "Ir1": "5 Co (2 at 2.61, 2 at 2.63 and 1 at 2.65 Å) and 7 Ir (2 at 2.65, 1 at 2.67 and 4 at 2.70 Å) [anticuboctahedron]", "Ir2": "8 Ir at 2.57 to 2.70 Å and 4 Co (2 at 2.64 and 2 at 2.68 Å) [anticuboctahedron]"}, "lowest_mixture_of_other_formulas": [{"formula": "Ir", "share_of_atoms": 0.667}, {"formula": "Co", "share_of_atoms": 0.333}], "energy_above_that_mixture_meV_per_atom": 33}, "notes_on_the_results": {"notes": ["Another structure of this formula, one from Alexandria in space group Immm, lies 14 meV per atom above the crystal."]}, "run_times": {"relaxation_and_ground_state": ["The learned potential PET-OMat, first guess at the structure, which DFT may not use (6 atoms): 12 s on 4 vCPUs (AMD EPYC).", "r²SCAN single point, 6 runs (6 atoms): from 11 s (120 k-points, spin-polarised) to 32 s (480 k-points, spin-polarised, light settings) on 4 vCPUs, summing to 1.7 min.", "r²SCAN single point, 13 runs (spin-polarised): from 9 s (12 atoms, 240 k-points, light settings) to 69 s (24 atoms, 120 k-points, light settings) on 16 vCPUs (AMD EPYC), summing to 4.7 min.", "r²SCAN relaxation, 4 runs (spin-polarised): from 14 s (6 atoms, 480 k-points, 5 steps) to 57 s (12 atoms, 280 k-points, 5 steps) on 16 vCPUs (AMD EPYC), summing to 1.9 min.", "r²SCAN single point with band energies (12 atoms, 576 k-points, bands at 378 k-points, spin-polarised): 50 s on 16 vCPUs (AMD EPYC).", "r²SCAN single point with density of states (12 atoms, 120 k-points, 960-point k-mesh for the density of states, spin-polarised): 24 s on 16 vCPUs (AMD EPYC).", "r²SCAN+SOC single point with density of states (12 atoms, 120 k-points, 960-point k-mesh for the density of states): 97 s on 16 vCPUs (AMD EPYC).", "Together these used 2.7 vCPU-hours."]}}